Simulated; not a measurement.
{"formula": "Zn2CoAsO6", "space_group": "C2/c", "property": "Bader charges", "method": {"name": "r²SCAN+U (U = 2.3 eV on Co), with Bader's analysis of the density", "program": "our DFT code", "known_error": "In our tests on over 100 crystals, our DFT code's and VASP's mean charges of an element differed by 0.01 e in the median, and by about 0.3 e at most, in perchlorates, where our DFT code's match a calculation with all the electrons."}, "notes": ["Sites are numbered by element in the order of the structure's list, and are given only where an element's atoms differ by 0.05 e or more.", "A Bader charge is not an oxidation state: in a salt it's usually smaller, and in an alloy it also counts how the atoms share the space.", "Our own script averages the atoms' charges, and gives any maximum of the density on a bond between two like atoms of a non-metal or metalloid to those atoms.", "The remaining notes are on the crystal's structure and ground state.", "In a compound of low-spin Fe, Co or Ni without moments, the gap in r²SCAN+U can be too wide as well as too narrow."], "values": {"mean_charges_e": {"Zn": 1.36, "Co": 1.52, "As": 2.85, "O": -1.18}, "charges_of_unlike_sites_e": {"O1": -1.16, "O2": -1.12, "O3": -1.27}, "mean_basin_volumes_Å3": {"Zn": 10.0, "Co": 7.3, "As": 6.0, "O": 11.3}}, "structure": {"cell": {"a": 9.526, "b": 8.59, "c": 4.976, "beta": 97.61}, "sites": [["Zn", "8f", 0.1888, 0.0987, 0.2959], ["Co", "4e", 0, 0.4172, 0.25], ["As", "4e", 0, 0.7621, 0.25], ["O", "8f", 0.102, 0.2665, 0.0816], ["O", "8f", 0.1023, 0.4142, 0.6105], ["O", "8f", 0.1247, 0.1049, 0.6501]], "relaxed_in": "r²SCAN+U (U = 2.3 eV on Co)", "starting_structure": "a calculated one from the Alexandria database"}, "ground_state": {"method": "r²SCAN+U", "program": "our DFT code", "energy_above_hull_meV_per_atom": 25, "magnetic_order": "none"}, "run_times": {"this_property": ["Our DFT code, r²SCAN+U single point with Bader charges (20 atoms, 196 k-points): 21 s on 16 vCPUs (Intel Xeon)."]}}